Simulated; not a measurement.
{"formula": "Mg12ZnIn3", "space_group": "P4/mmm", "property": "electric field gradients and quadrupole couplings", "method": {"name": "r²SCAN", "program": "dft", "known_error": "In our tests on 74 crystals, 83 quadrupole couplings of various elements lay typically 10% from the measured ones, and within 25% four times in five, though small ones can be far off."}, "notes": ["Spin–orbit coupling is left out, which can move the gradients at and beside In. In our tests it moved some heavy elements' by next to nothing, and Bi's in Bi₂Se₃ by over half."], "caution": "Some of these results are doubtful; see the notes after them.", "structure": {"cell": {"a": 4.436, "c": 17.576}, "sites": [["Mg", "1a", 0, 0, 0], ["Mg", "1b", 0, 0, 0.5], ["Mg", "2g", 0, 0, 0.245], ["Mg", "4i", 0, 0.5, 0.1173], ["Mg", "4i", 0, 0.5, 0.3726], ["Zn", "1c", 0.5, 0.5, 0], ["In", "1d", 0.5, 0.5, 0.5], ["In", "2h", 0.5, 0.5, 0.2449]], "relaxed_in": "r²SCAN", "starting_structure": "a calculated one from the Alexandria database"}, "values": {"sites": null}, "ground_state": {"method": "r²SCAN", "program": "dft", "energy_above_hull_meV_per_atom": 15, "magnetic_order": "none"}, "notes_on_the_results": {"notes": ["The gradients are for atoms at rest. Vzz is the tensor's principal value of largest size, in 10²¹ V/m², and η its asymmetry. C_Q is the size of eQVzz/h, for ¹¹⁵In, which has spin 9/2 and Q = +772 mb (Stone, IAEA, INDC(NDS)-0833, 2021). A site's number counts its element's sites in the structure's order. None is given as a value, since a gradient at In didn't settle.", "The gradient at In1 didn't settle, since its Vzz of about −0.44 changes by 0.38 on a coarser mesh of k-points.", "The gradient at In2 didn't settle, since its Vzz of about +0.69 changes by 0.30 on a coarser mesh of k-points.", "Vzz at other sites: Mg1 −0.42, Mg2 −0.07, Mg3 −0.12, Mg4 −0.16, Mg5 −0.19, Zn +0.21. Vzz at Mg2, Mg3, Mg4 and Mg5 is unsure, since it changes much with the k-points.", "At another element's site that isn't called unsure, a coarser mesh of k-points may change the gradient by up to a quarter, or by 0.04 × 10²¹ V/m² where it is small."]}, "run_times": {"this_property": ["r²SCAN single point with electric field gradients (16 atoms, 588 k-points): 16 s on 16 vCPUs (AMD EPYC).", "r²SCAN single point with electric field gradients (16 atoms, 256 k-points): 17 s on 4 vCPUs (AMD EPYC).", "Together these used 5.4 vCPU-minutes."]}}